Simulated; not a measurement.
{"formula": "Ba3Pd4Ag2", "space_group": "C2/m", "property": "plasma frequency and Fermi velocity", "method": {"name": "r²SCAN", "program": "The DFT code and BoltzTraP2 26.3.1", "known_error": "In our tests on 28 metals, its plasma frequencies missed the measured ones by 13% in the median and were mostly too high, most of all in the magnets Fe and FeSn, at 1.7 and 2.6 times the measured."}, "notes": ["BoltzTraP2 interpolated the bands from 5440 irreducible k-points. The sums over the Fermi surface are at 300 K, without spin–orbit coupling. The plasma frequency is Drude's, unscreened. All electrons are taken to have one mean free path λ, which isn't calculated. Correlations that make electrons heavier are left out."], "structure": {"cell": {"a": 11.068, "b": 4.727, "c": 9.028, "beta": 99.43}, "sites": [["Ba", "2a", 0, 0, 0], ["Ba", "4i", 0.3764, 0, 0.6215], ["Pd", "4i", 0.0848, 0, 0.6345], ["Pd", "4i", 0.251, 0, 0.9137], ["Ag", "4i", 0.3214, 0, 0.2225]], "relaxed_in": "r²SCAN", "starting_structure": "a calculated one from the Alexandria database"}, "values": {"plasma_frequency_eV": 2.95, "rms_fermi_velocity_1e5_m_per_s": 4.39, "resistivity_times_mean_free_path_1e-16_ohm_m2": 27.5, "lowest_plasma_frequency_eV": 2.38, "highest_plasma_frequency_eV": 3.5, "resistivity_times_mean_free_path_along_best_axis_1e-16_ohm_m2": 20.5, "resistivity_times_mean_free_path_along_worst_axis_1e-16_ohm_m2": 39.4}, "ground_state": {"method": "r²SCAN", "program": "dft", "energy_above_hull_meV_per_atom": 52, "magnetic_order": "none"}, "notes_on_the_results": {"notes": ["The plasma frequency is 3.50 eV along b, 2.84 at 4° from the normal to the ab plane and 2.38 at 4° from a, with a root mean square of 2.95. On their own k-mesh, these sums have 0.44 states per eV and atom at the Fermi level.", "The resistivity times λ is 20.5 × 10⁻¹⁶ Ω m² along b, 28.6 at 3° from the normal to the ab plane and 39.4 at 3° from a, with a harmonic mean of 27.5."]}, "run_times": {"this_property": ["r²SCAN single point with band energies, 14 runs (9 atoms, 200 k-points): from 15 s (bands at 86 k-points) to 72 s (bands at 938 k-points) on 16 vCPUs, summing to 8.7 min.", "BoltzTraP2, band interpolation and Boltzmann transport, 4 runs (9 atoms, 4 bands): from 2 s (86 irreducible k-points) to 13 s (1,876 irreducible k-points) on 4 vCPUs (Intel Xeon), summing to 22 s.", "BoltzTraP2, band interpolation and Boltzmann transport (9 atoms, 4 bands, 5,440 irreducible k-points): 60 s on 32 vCPUs (AMD EPYC).", "Together these used 2.9 vCPU-hours."]}}